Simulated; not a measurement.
{"material": "amorphous SiO₂/largely crystalline HfO₂ with an oxide layer of 75% P and 25% Li", "family": "dipole layers between amorphous silica and largely crystalline hafnia", "design": {"dopant": "Li", "codopant": "P", "share": 75}, "added_cations_1e14_per_cm2": {"Li": 1.81, "P": 5.44}, "method": "Learned potentials made this structure. NEP89 quenched the two films, and PET-MAD relaxed them, and then, with every mass set to 25 u, melted the middle of the stack at 5000 K, held it at 3200 K for 4.5 ps, cooled it to 1400 K in 9 ps and then to 100 K, and relaxed it. r²SCAN at 500 eV (PAW, Γ point, dipole correction) then relaxed it for up to 12 steps, towards 0.12 eV/Å. Atoms tagged 0 stayed where the potentials put them, and those tagged 2 moved as one body. The undoped stacks' and crystalline oxides' values were calculated beforehand in the DFT code, with the same PAW files. A threshold shift is the vacuum step of a blank, which is the same stack with a layer of HfO₂, less this stack's. In trials with P alone, no chain of bonds joined the silica to the hafnia in 3 of 16 cells. The shift of such a cell is that of two separate faces with the oxide between them, and not of a bonded gate stack.", "check_against_measurements": "This method missed its check: for six elements, differences between mean shifts were 0.32 V off, where 0.25 was allowed and predicting no change gives 0.44. That supports a large change's direction, and not its size. The other quantities are unchecked. No measured shift was compared for Li. No measured shift was compared for P.", "limits": "There is no silicon channel, gate metal or fixed charge, and the layer was put at the interface by hand. The potentials have no explicit long-range electrostatics. PET-MAD's energies favour large dipoles more than r²SCAN's do, so it probably exaggerates differences between layers. The slab's free faces can set its gap. The melt's height is fixed by an assumed volume for each oxide, which the added thickness mostly repeats.", "note": "This is one small glass. Its step scatters from glass to glass by 0.6 to 1.2 V, depending on the layer, so only the mean of many is a prediction. A state's shares are as the DFT code divides it among the atoms, and another division would give other shares.", "zero_of_the_shifts": "The blank only adds HfO₂ to HfO₂, which should shift nothing, yet its vacuum step lies 0.26 ± 0.05 V from that of the stack with no layer, for an unknown cause. So the zero of these shifts is unsure by about that much, and those from the blank were mostly more negative than the measured ones.", "threshold_shift_of_all_cells_V": {"mean": -0.681, "standard_error": 0.123, "cells": 127, "mean_from_the_stack_with_no_layer": -0.417}, "r2SCAN": {"vacuum_step_hafnia_less_silica_eV": -0.585, "slab_gap_eV": 3.796, "highest_filled_state_shares": {"Si": 0.0, "O": 0.95, "Hf": 0.05, "P": 0.0, "Li": 0.0}, "lowest_empty_state_shares": {"Si": 0.0, "O": 0.42, "Hf": 0.58, "P": 0.0, "Li": 0.0}, "threshold_shift_V": -1.021, "largest_force_left_eV_per_angstrom": 0.246, "dopants": {"Li": {"effective_coordination_number": 2.88, "oxygen_bond_angstrom": 2.039, "share_of_its_oxygens_on_Si": 0.4, "share_of_its_oxygens_on_Hf": 0.6}, "P": {"effective_coordination_number": 3.91, "oxygen_bond_angstrom": 1.536, "share_of_its_oxygens_on_Si": 0.22, "share_of_its_oxygens_on_Hf": 0.74}}, "Si_O_Si_bridges": 45, "oxygens_on_one_Si": 6, "O_O_bonds": 0}, "structure_from_the_learned_potentials": {"cell_angstrom": [10.5, 10.5, 30.0], "elements": "Si Si O O Si O O Si O Si Si Si O O O O Si Si O O O O Si O O O O O Si O Si O O O O O Si O Si O Si O O O O O O O O O Si O Si Si Si Si O Si O O O O O Si Si O O O O O O Si O Hf O Hf O O O O O O O O O Hf O Hf Hf O O O O O O Hf Hf O Hf Hf O O O O O O Hf Hf O Hf Hf Hf O O Hf O Hf O O Hf O Hf O O Hf Hf O Hf O O O O O O Hf O O O O Hf O Hf O O P O O O P O O P O Li O O O O P O O O O O O P Li P", "tags": "011000010001101000101101010110100101011010111000000101110001111011010101222121111121211212211212111121122221112122212222222212112221112211221111111111111111111111111111", "positions_angstrom": [[4.136, 7.156, 6.589], [7.539, 10.354, 12.466], [8.116, 2.745, 11.719], [8.192, 3.64, 8.907], [0.783, 10.255, 6.241], [3.46, 0.611, 9.273], [5.888, 6.121, 8.808], [3.943, 6.411, 11.902], [10.328, 5.417, 8.186], [1.398, 2.364, 6.734], [1.23, 7.497, 6.16], [6.13, 6.289, 14.214], [8.604, 9.807, 11.359], [1.045, 3.868, 6.31], [2.636, 2.872, 10.344], [9.166, 0.664, 9.106], [3.33, 0.616, 7.666], [4.938, 7.411, 9.204], [5.014, 6.639, 13.097], [4.761, 0.127, 7.126], [8.361, 3.367, 14.315], [7.466, 5.672, 13.481], [5.347, 4.935, 7.785], [3.528, 0.846, 11.786], [4.253, 4.158, 8.695], [5.314, 5.394, 15.321], [7.31, 9.97, 7.342], [1.051, 6.295, 10.301], [9.338, 8.402, 11.067], [4.71, 5.647, 6.47], [8.712, 3.585, 10.441], [0.608, 2.029, 8.115], [0.932, 1.259, 5.605], [1.078, 0.74, 10.407], [3.703, 7.352, 8.148], [4.009, 4.921, 11.293], [5.804, 9.42, 7.41], [5.177, 2.663, 10.81], [8.631, 5.947, 12.363], [8.168, 1.87, 6.96], [10.479, 1.556, 9.512], [9.794, 10.191, 6.837], [8.328, 0.883, 13.41], [6.25, 0.387, 11.638], [2.423, 6.665, 12.472], [0.265, 6.257, 5.717], [1.03, 7.616, 7.789], [5.348, 8.243, 6.342], [2.071, 10.156, 7.259], [5.714, 8.797, 8.914], [7.937, 3.423, 7.334], [10.175, 2.92, 10.313], [8.584, 0.428, 7.584], [2.617, 1.243, 10.493], [4.031, 3.696, 10.241], [0.926, 6.77, 11.866], [6.418, 3.913, 7.157], [10.377, 4.962, 6.624], [2.784, 7.264, 5.732], [4.367, 7.421, 10.713], [0.293, 8.273, 11.827], [8.575, 5.088, 11.0], [0.005, 2.435, 13.258], [0.256, 6.779, 8.954], [5.052, 1.435, 11.874], [8.314, 7.436, 11.871], [2.973, 2.084, 7.036], [9.596, 7.822, 9.556], [0.846, 8.879, 5.39], [10.289, 5.868, 12.737], [8.918, 4.305, 6.379], [8.931, 2.364, 13.115], [3.588, 0.267, 24.546], [10.208, 7.265, 23.083], [6.074, 2.016, 22.783], [5.966, 5.386, 20.363], [6.071, 5.515, 22.79], [2.174, 8.143, 20.392], [9.541, 1.941, 15.969], [9.7, 5.934, 18.313], [10.007, 2.365, 20.02], [7.956, 1.612, 18.254], [0.822, 9.014, 22.79], [6.682, 7.516, 15.144], [0.82, 5.516, 22.796], [1.886, 6.233, 20.702], [7.791, 4.186, 20.548], [2.295, 2.016, 24.175], [4.078, 10.253, 16.988], [8.836, 3.764, 24.551], [8.797, 2.021, 22.587], [2.059, 5.824, 18.856], [10.094, 10.282, 20.965], [3.55, 2.022, 22.591], [6.035, 2.355, 19.658], [10.207, 3.765, 23.08], [4.012, 1.863, 20.108], [7.391, 0.187, 20.74], [9.073, 5.732, 20.145], [7.94, 2.025, 20.287], [6.072, 9.014, 22.787], [7.891, 9.631, 15.948], [0.075, 9.671, 15.94], [3.548, 9.013, 22.594], [3.586, 3.765, 24.549], [8.794, 5.514, 22.594], [2.294, 5.514, 24.179], [3.994, 9.017, 20.331], [1.001, 8.449, 18.032], [8.379, 9.078, 20.538], [2.293, 9.014, 24.178], [9.216, 0.274, 17.308], [8.836, 0.268, 24.541], [8.835, 7.265, 24.553], [7.543, 9.014, 24.175], [10.409, 7.079, 20.952], [10.211, 0.266, 23.074], [6.395, 3.764, 24.6], [3.545, 5.514, 22.593], [7.544, 2.016, 24.171], [3.585, 7.264, 24.548], [4.96, 0.266, 23.076], [6.397, 0.267, 24.6], [1.145, 3.764, 24.606], [0.889, 9.851, 19.514], [7.542, 5.514, 24.178], [5.846, 2.174, 15.777], [6.205, 3.01, 17.744], [1.148, 0.266, 24.601], [1.145, 7.267, 24.61], [6.394, 7.266, 24.603], [0.405, 4.5, 20.574], [4.836, 0.254, 21.008], [0.442, 0.654, 18.141], [4.957, 3.765, 23.075], [8.797, 9.011, 22.592], [4.713, 3.935, 20.966], [9.059, 9.346, 18.725], [0.823, 2.017, 22.787], [4.957, 7.263, 23.077], [7.599, 7.068, 20.379], [0.814, 5.552, 17.284], [4.807, 7.12, 20.877], [6.156, 4.873, 18.541], [0.704, 3.225, 19.623], [2.091, 2.755, 20.034], [4.547, 9.043, 18.441], [4.351, 1.427, 18.096], [6.774, 9.085, 15.132], [2.674, 0.139, 19.857], [3.907, 3.496, 14.679], [4.024, 4.619, 15.835], [7.913, 3.787, 16.724], [0.488, 4.181, 13.914], [2.502, 9.228, 16.236], [0.676, 3.631, 18.157], [10.19, 4.384, 15.724], [2.727, 5.352, 15.858], [1.084, 8.654, 16.508], [3.627, 1.084, 15.236], [5.25, 1.925, 13.414], [0.86, 7.232, 15.968], [6.93, 9.311, 13.578], [5.431, 9.611, 15.598], [4.37, 3.92, 17.104], [9.009, 3.376, 15.77], [0.364, 1.088, 14.723], [4.662, 2.089, 14.846]]}, "structure_after_r2SCAN": {"cell_angstrom": [10.5, 10.5, 30.0], "elements": "Si Si O O Si O O Si O Si Si Si O O O O Si Si O O O O Si O O O O O Si O Si O O O O O Si O Si O Si O O O O O O O O O Si O Si Si Si Si O Si O O O O O Si Si O O O O O O Si O Hf O Hf O O O O O O O O O Hf O Hf Hf O O O O O O Hf Hf O Hf Hf O O O O O O Hf Hf O Hf Hf Hf O O Hf O Hf O O Hf O Hf O O Hf Hf O Hf O O O O O O Hf O O O O Hf O Hf O O P O O O P O O P O Li O O O O P O O O O O O P Li P", "tags": "011000010001101000101101010110100101011010111000000101110001111011010101222121111121211212211212111121122221112122212222222212112221112211221111111111111111111111111111", "positions_angstrom": [[4.136, 7.156, 6.589], [7.487, 10.244, 12.34], [8.153, 2.526, 11.557], [8.192, 3.64, 8.907], [0.783, 10.255, 6.241], [3.46, 0.611, 9.273], [5.888, 6.121, 8.808], [3.999, 6.361, 11.897], [10.328, 5.417, 8.186], [1.398, 2.364, 6.734], [1.23, 7.497, 6.16], [6.21, 6.225, 14.194], [8.601, 9.725, 11.274], [1.045, 3.868, 6.31], [2.627, 2.852, 10.348], [9.166, 0.664, 9.106], [3.33, 0.616, 7.666], [4.938, 7.411, 9.204], [5.088, 6.542, 13.071], [4.761, 0.127, 7.126], [8.631, 3.306, 14.039], [7.565, 5.621, 13.522], [5.347, 4.935, 7.785], [3.502, 0.774, 11.752], [4.253, 4.158, 8.695], [5.48, 5.27, 15.282], [7.31, 9.97, 7.342], [1.093, 6.298, 10.269], [9.368, 8.336, 11.069], [4.71, 5.647, 6.47], [8.732, 3.525, 10.416], [0.608, 2.029, 8.115], [0.932, 1.259, 5.605], [1.065, 0.703, 10.375], [3.703, 7.352, 8.148], [4.056, 4.872, 11.277], [5.804, 9.42, 7.41], [5.169, 2.575, 10.73], [8.704, 5.866, 12.393], [8.168, 1.87, 6.96], [10.481, 1.552, 9.508], [9.794, 10.191, 6.837], [8.234, 0.772, 13.32], [6.221, 0.249, 11.454], [2.479, 6.625, 12.439], [0.265, 6.257, 5.717], [1.03, 7.616, 7.789], [5.348, 8.243, 6.342], [2.071, 10.156, 7.259], [5.714, 8.797, 8.914], [7.937, 3.423, 7.334], [10.232, 2.958, 10.256], [8.584, 0.428, 7.584], [2.592, 1.222, 10.488], [4.038, 3.653, 10.229], [0.981, 6.733, 11.853], [6.418, 3.913, 7.157], [10.377, 4.962, 6.624], [2.784, 7.264, 5.732], [4.395, 7.396, 10.715], [0.329, 8.23, 11.817], [8.556, 4.972, 11.066], [0.087, 2.076, 12.958], [0.256, 6.779, 8.954], [5.051, 1.311, 11.756], [8.383, 7.342, 11.869], [2.973, 2.084, 7.036], [9.596, 7.791, 9.54], [0.846, 8.879, 5.39], [10.369, 5.777, 12.672], [8.918, 4.305, 6.379], [9.005, 2.14, 12.928], [3.883, 0.124, 24.125], [10.502, 7.122, 22.661], [6.369, 1.873, 22.361], [6.275, 5.28, 19.956], [6.366, 5.372, 22.368], [2.451, 8.001, 19.963], [9.774, 1.812, 15.651], [9.906, 5.777, 17.921], [10.292, 2.222, 19.549], [8.192, 1.436, 17.908], [1.117, 8.87, 22.369], [6.672, 7.482, 15.111], [1.115, 5.373, 22.374], [2.188, 6.08, 20.319], [8.103, 4.043, 20.156], [2.59, 1.873, 23.753], [4.103, 10.169, 16.948], [9.131, 3.621, 24.13], [9.092, 1.878, 22.166], [2.337, 5.7, 18.493], [10.407, 10.11, 20.512], [3.845, 1.88, 22.169], [6.382, 2.273, 19.404], [10.502, 3.622, 22.658], [4.365, 1.856, 19.753], [7.64, 0.022, 20.378], [9.375, 5.57, 19.761], [8.261, 1.867, 19.95], [6.367, 8.871, 22.366], [7.99, 9.55, 15.697], [0.235, 9.497, 15.481], [3.843, 8.87, 22.172], [3.88, 3.622, 24.128], [9.089, 5.371, 22.173], [2.588, 5.371, 23.758], [4.289, 8.838, 19.848], [1.082, 8.041, 17.499], [8.633, 8.927, 20.15], [2.588, 8.871, 23.756], [9.398, 0.122, 16.924], [9.131, 0.125, 24.12], [9.13, 7.122, 24.131], [7.838, 8.871, 23.754], [10.715, 6.932, 20.536], [10.506, 0.123, 22.653], [6.69, 3.621, 24.179], [3.84, 5.371, 22.171], [7.839, 1.873, 23.75], [3.88, 7.121, 24.126], [5.255, 0.123, 22.655], [6.692, 0.124, 24.179], [1.44, 3.621, 24.185], [1.074, 9.505, 18.982], [7.837, 5.371, 23.756], [6.067, 2.133, 15.516], [6.482, 2.861, 17.451], [1.442, 0.123, 24.179], [1.44, 7.124, 24.189], [6.689, 7.123, 24.182], [0.74, 4.313, 20.194], [4.938, 0.128, 20.57], [0.682, 0.396, 17.687], [5.252, 3.622, 22.654], [9.092, 8.868, 22.171], [4.957, 3.814, 20.555], [9.351, 9.162, 18.343], [1.118, 1.874, 22.366], [5.252, 7.12, 22.655], [7.886, 6.898, 20.0], [1.058, 5.55, 16.918], [5.08, 6.972, 20.458], [6.425, 4.758, 18.159], [1.009, 3.066, 19.186], [2.358, 2.472, 19.59], [5.055, 8.844, 18.054], [4.806, 1.371, 17.819], [6.785, 9.036, 14.982], [3.004, -0.267, 18.821], [4.09, 3.422, 14.505], [4.185, 4.486, 15.719], [8.2, 3.661, 16.459], [0.604, 3.887, 13.576], [2.663, 9.06, 15.904], [1.015, 3.549, 17.752], [10.465, 4.256, 15.413], [2.914, 5.257, 15.685], [1.251, 8.45, 15.991], [3.745, 1.064, 15.212], [5.315, 1.738, 13.286], [1.046, 7.077, 15.334], [6.898, 9.156, 13.407], [5.507, 9.67, 15.431], [4.495, 3.742, 16.966], [9.284, 3.268, 15.499], [0.561, 0.798, 14.408], [4.797, 1.998, 14.721]]}, "run_times": ["melt and quench of 2 cells with the learned potential PET-MAD, 64 runs (168 atoms): 2,181 to 4,657 s each on 4 vCPUs (AMD EPYC, Intel Xeon).", "r²SCAN relaxation, 128 runs (168 atoms): 106 to 568 s each on 16 vCPUs (AMD EPYC, Intel Xeon).", "HSE06 single point, 4 runs (168 atoms): 390 to 736 s each on 16 vCPUs (AMD EPYC, Intel Xeon)."]}